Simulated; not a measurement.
{"material": "P-3m1 SiTe₂(0001) on Fm-3m Au(111)", "family": "joints between two conductors", "design": {"substrate": "Au", "film": "SiTe2", "fit": 1}, "method": "One abrupt interface between two stoichiometric slabs in vacuum, at 0 K, with the film strained to the substrate. Indices are on the axes of each space group's standard setting. Each crystal was relaxed beforehand in r²SCAN+rVV10 in VASP. The learned potential PET-MAD ranked its faces and endings, and with D3 chose the arrangement, and but for magnetic metals and some other magnets set the film's thinning and inner displacements and each slab's far face, which DFT holds as they are. r²SCAN+rVV10 in our DFT code (PAW, 480 eV, dipole correction) relaxed up to 6 Å on each side of the interface, and the same atoms of each slab alone, for up to three pairs of endings. The values are those of the pair with the highest work of separation less the cost of its two cuts, which is the potential's less what the bare slabs gain in DFT.", "check_against_measurements": {"summary": "The works were compared with published values for 30 pairs. The 6 pairs of solid elements, whose values rest on estimated surface energies, were 0.27 J/m² off (root mean square), but the 24 of a metal on a carbide, nitride or boride, mostly measured as liquid drops and then raised by 28% (the median by which the solid metals' calculated surface energies exceed their liquids' measured surface tensions), were 1.3 J/m² too high on average, and their differences hardly beat predicting none (1.15 against 1.26 J/m²). The work functions of 41 faces, nearly all of elements, were 0.31 eV off, and 0.11 eV too low on average. Works between other compounds, and the distance, are unchecked. About a fifth of the library was added after this comparison: most of its magnets, ordered alloys and semimetals, every crystal of over 24 atoms, and those with Pr, Nd or a noble gas.", "properties": {"work of separation": {"bar": "missed, with an error in a change of 1.18 J/m², against a bar of 0.45 and 1.44 for predicting no change", "least_change_taken_as_resolved": "1.45 J/m²"}, "contact potential": {"bar": "missed, with an error in a change of 0.41 eV, against a bar of 0.30 and 0.82 for predicting no change", "least_change_taken_as_resolved": "0.45 eV"}}}, "warnings": ["Nothing tests how far the two crystals would react in time, or whether this interface could be grown. Other faces, endings or oxygen contents can give very different values."], "substrate": {"formula": "Au", "space_group": "Fm-3m", "lattice_lengths_A": [4.112, 4.112, 4.112], "face": "(111)", "cells_in_the_ending": 1, "outer_planes_before_relaxing": "Au, Au at 2.4 Å", "bare_work_function_eV": 5.28}, "film": {"formula": "SiTe2", "space_group": "P-3m1", "lattice_lengths_A": [3.786, 3.786, 6.783], "face": "(0001)", "cells_in_the_ending": 1, "outer_planes_before_relaxing": "Te, Si at 1.6 Å", "on_the_relaxed_bare_face": "each element's outermost atom lies at a depth of 0.0 Å for Te and 1.6 Å for Si", "note": "The lattice lengths are the unstrained crystal's, and the bare levels the strained film's.", "bare_work_function_eV": 5.11}, "fit": "7 cells of SiTe₂(0001) on 12 of Au(111), with [5-4-10] along [1-21], in 87.8 Å² and 102 atoms; the film is strained by +0.5% and +0.5% in the plane and −0.3% along its normal", "values": {"work_of_separation_J_per_m2": 1.0, "shortest_distance_across_A": 2.71, "contact_potential_eV": -0.17}, "standard_errors": {}, "definitions": {"work_of_separation_J_per_m2": "The energy to part the interface into two relaxed slabs, with the film still strained.", "shortest_distance_across_A": "The shortest distance between an atom of the substrate and one of the film.", "contact_potential_eV": "The film's work function less the substrate's, on the bare faces that join."}, "search": ["the learned potential PET-MAD, with D3's dispersion, relaxed 32 placings, and has a work of separation of 0.97 J/m² for this one", "SiTe₂ ends, before relaxing and in one cell of its face, in Te, Si at 1.6 Å"], "other_endings": [], "bonding": "shortest distance across 2.71 Å (Te–Au, the film's atom first); contacts within 1.17 times their covalent radii and 0.7 Å of both atoms' shortest: Te–Au 13.7 per nm² at 2.71–2.99 Å", "structure": {"cell_A": [[0.0, 10.071, 0.0], [-8.722, -5.036, 0.0], [0.0, 0.0, 35.84]], "symbols": "Au Au Au Au Au Au Au Au Au Au Au Au Au Au Au Au Au Au Au Au Au Au Au Au Au Au Au Au Au Au Au Au Au Au Au Au Au Au Au Au Au Au Au Au Au Au Au Au Au Au Au Au Au Au Au Au Au Au Au Au Te Si Te Te Si Te Te Si Te Te Si Te Te Si Te Te Si Te Te Si Te Te Si Te Te Si Te Te Si Te Te Si Te Te Si Te Te Si Te Te Si Te", "substrate_atoms": 60, "positions_from_the_learned_potential_A": [[-7.27, -0.84, 7.02], [-7.27, -2.52, 9.45], [-5.81, -1.68, 11.82], [-7.27, -0.86, 14.2], [-7.26, -2.52, 16.63], [-4.36, -0.84, 7.02], [-4.36, 7.55, 9.45], [-2.91, -1.68, 11.82], [-4.36, -0.85, 14.2], [-4.36, 7.55, 16.54], [-5.81, 1.68, 7.02], [-5.81, -0.0, 9.45], [-4.36, 0.84, 11.82], [-5.81, 1.67, 14.17], [-5.81, 0.01, 16.54], [-7.27, 4.19, 7.02], [-7.27, 2.51, 9.45], [-5.81, 3.36, 11.82], [-7.27, 4.2, 14.17], [-7.27, 2.53, 16.56], [-2.91, 1.68, 7.02], [-2.91, -0.0, 9.45], [-1.45, 0.84, 11.82], [-2.91, 1.7, 14.2], [-2.9, 0.0, 16.54], [-4.36, 4.19, 7.02], [-4.36, 2.51, 9.45], [-2.91, 3.36, 11.82], [-4.35, 4.21, 14.17], [-4.36, 2.5, 16.56], [-5.81, 6.71, 7.02], [-5.81, 5.03, 9.45], [-4.36, 5.88, 11.82], [-5.83, -3.37, 14.2], [-5.79, 5.03, 16.57], [-8.72, -3.36, 7.02], [-8.72, 5.03, 9.45], [-7.27, 5.88, 11.82], [-0.02, 1.7, 14.2], [-8.71, 5.03, 16.54], [-1.45, 4.19, 7.02], [-1.45, 2.51, 9.45], [0.0, 3.36, 11.82], [-1.43, 4.21, 14.19], [-1.45, 2.52, 16.62], [-2.91, 6.71, 7.02], [-2.91, 5.03, 9.45], [-1.45, 5.88, 11.82], [-2.89, 6.72, 14.2], [-2.91, 5.03, 16.55], [-8.72, 1.68, 7.02], [-8.72, -0.0, 9.45], [-7.27, 0.84, 11.82], [-8.7, 1.67, 14.2], [-8.71, 0.01, 16.63], [-1.45, 9.23, 7.02], [-1.45, 7.55, 9.45], [0.0, 8.39, 11.82], [-1.46, -0.83, 14.2], [-1.44, 7.55, 16.54], [-5.39, 1.11, 28.82], [-7.47, 1.84, 27.22], [-7.06, -0.32, 25.59], [-5.37, 1.14, 22.31], [-7.44, 1.82, 20.75], [-7.03, -0.33, 19.05], [-1.65, 1.83, 28.82], [-3.73, 2.56, 27.22], [-3.32, 0.4, 25.59], [-1.67, 1.89, 22.32], [-3.72, 2.6, 20.75], [-3.29, 0.38, 19.19], [-2.9, 8.31, 28.82], [-4.98, -1.04, 27.22], [-4.57, 6.88, 25.59], [-2.9, 8.32, 22.38], [-4.96, -1.06, 20.8], [-4.55, 6.91, 19.17], [-6.64, -2.48, 28.82], [-8.72, -1.76, 27.22], [-8.3, -3.92, 25.59], [-6.66, -2.5, 22.31], [-8.72, -1.75, 20.79], [-8.32, -3.92, 19.06], [-7.88, 3.99, 28.82], [-1.24, -0.32, 27.22], [-0.83, 7.6, 25.59], [-7.86, 3.98, 22.31], [-1.26, -0.31, 20.81], [-0.85, 7.61, 19.18], [-0.41, 5.43, 28.82], [-2.49, 6.15, 27.22], [-2.07, 4.0, 25.59], [-0.37, 5.44, 22.32], [-2.47, 6.2, 20.81], [-2.06, 4.03, 19.04], [-4.15, 4.71, 28.82], [-6.23, 5.43, 27.22], [-5.81, 3.28, 25.59], [-4.17, 4.73, 22.3], [-6.25, 5.44, 20.75], [-5.8, 3.29, 18.97]], "relaxed_positions_A": [[-7.27, -0.84, 7.02], [-7.27, -2.52, 9.45], [-5.81, -1.68, 11.82], [-7.26, -0.87, 14.18], [-7.27, -2.55, 16.58], [-4.36, -0.84, 7.02], [-4.36, 7.55, 9.45], [-2.91, -1.68, 11.82], [-4.36, -0.86, 14.17], [-4.36, 7.56, 16.5], [-5.81, 1.68, 7.02], [-5.81, -0.0, 9.45], [-4.36, 0.84, 11.82], [-5.8, 1.66, 14.16], [-5.8, -0.01, 16.53], [-7.27, 4.19, 7.02], [-7.27, 2.51, 9.45], [-5.81, 3.36, 11.82], [-7.27, 4.19, 14.16], [-7.25, 2.48, 16.52], [-2.91, 1.68, 7.02], [-2.91, -0.0, 9.45], [-1.45, 0.84, 11.82], [-2.89, 1.69, 14.17], [-2.88, 0.0, 16.51], [-4.36, 4.19, 7.02], [-4.36, 2.51, 9.45], [-2.91, 3.36, 11.82], [-4.34, 4.19, 14.16], [-4.34, 2.51, 16.52], [-5.81, 6.71, 7.02], [-5.81, 5.03, 9.45], [-4.36, 5.88, 11.82], [-5.83, -3.38, 14.17], [-5.8, 5.02, 16.52], [-8.72, -3.36, 7.02], [-8.72, 5.03, 9.45], [-7.27, 5.88, 11.82], [-0.01, 1.69, 14.18], [-8.7, 5.0, 16.53], [-1.45, 4.19, 7.02], [-1.45, 2.51, 9.45], [0.0, 3.36, 11.82], [-1.42, 4.2, 14.18], [-1.44, 2.53, 16.58], [-2.91, 6.71, 7.02], [-2.91, 5.03, 9.45], [-1.45, 5.88, 11.82], [-2.89, 6.71, 14.17], [-2.9, 5.06, 16.54], [-8.72, 1.68, 7.02], [-8.72, -0.0, 9.45], [-7.27, 0.84, 11.82], [-8.7, 1.66, 14.17], [-8.7, -0.01, 16.57], [-1.45, 9.23, 7.02], [-1.45, 7.55, 9.45], [0.0, 8.39, 11.82], [-1.45, -0.83, 14.18], [-1.43, 7.55, 16.51], [-5.39, 1.11, 28.97], [-7.47, 1.84, 27.37], [-7.05, -0.32, 25.74], [-5.38, 1.14, 22.28], [-7.43, 1.83, 20.72], [-7.04, -0.3, 19.04], [-1.65, 1.83, 28.97], [-3.73, 2.56, 27.37], [-3.31, 0.4, 25.74], [-1.66, 1.89, 22.28], [-3.72, 2.6, 20.72], [-3.3, 0.42, 19.16], [-2.9, 8.31, 28.97], [-4.98, -1.04, 27.37], [-4.56, 6.88, 25.74], [-2.9, 8.33, 22.31], [-4.97, -1.05, 20.75], [-4.54, 6.91, 19.14], [-6.63, -2.48, 28.97], [-8.71, -1.76, 27.37], [-8.3, -3.92, 25.74], [-6.66, -2.5, 22.26], [-8.72, -1.74, 20.74], [-8.31, -3.9, 19.04], [-7.88, 3.99, 28.97], [-1.24, -0.32, 27.37], [-0.82, 7.59, 25.74], [-7.86, 3.99, 22.27], [-1.26, -0.3, 20.76], [-0.83, 7.63, 19.15], [-0.4, 5.43, 28.97], [-2.48, 6.15, 27.37], [-2.07, 4.0, 25.74], [-0.38, 5.45, 22.28], [-2.46, 6.2, 20.75], [-2.06, 4.03, 19.05], [-4.14, 4.71, 28.97], [-6.22, 5.43, 27.37], [-5.81, 3.28, 25.74], [-4.16, 4.74, 22.26], [-6.25, 5.43, 20.7], [-5.79, 3.3, 18.97]], "largest_force_eV_per_A": 0.016}, "run_times": ["structure search with the learned potential PET-MAD and D3 (102 atoms): 167 s on 16 vCPUs (AMD EPYC).", "r²SCAN+rVV10 relaxation of a slab in our DFT code, 3 runs (42 to 102 atoms): 67 to 283 s each on 16 vCPUs (Intel Xeon).", "r²SCAN+rVV10 single point of a slab in our DFT code, 3 runs (42 to 102 atoms): 27 to 364 s each on 16 vCPUs (AMD EPYC, Intel Xeon)."]}